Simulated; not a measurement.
{"formula": "AgPdZr2F11", "space_group": "C2/m", "property": "infrared spectrum", "method": {"name": "r²SCAN, from the harmonic vibrations at Γ and the Born charges, with those charges from Berry phases, and with the electronic permittivity in HSE06", "program": "dft", "known_error": "In our tests of r²SCAN on 200 measured infrared and Raman lines of 41 crystals, half of the frequencies were within 1.6% and nine in ten within 7%, soft ones worst, but no intensity was compared with a measurement; none of those tests was on a magnet."}, "notes": ["In our tests HSE06's electronic permittivity was 5% below the measured one in MnO, and 7 to 25% below PBEsol+U's in four oxides.", "By symmetry, the optical modes are 10Ag + 8Bg, seen in Raman spectra alone; and 9Au + 15Bu, seen in infrared spectra alone.", "The magnetic order has less symmetry than the atoms, and the modes are averaged over its domains, so any splitting that it causes is left out.", "The lines are at their harmonic, transverse frequencies, and a negative one is imaginary. Stability away from Γ wasn't calculated. Intensities are areas, averaged over directions and for a mole of the formula as it's written. A relative one has the largest as 100, and is null where symmetry forbids the line. Brackets give the direction of the field that is absorbed. Only the main shares of the kinetic energy are given. A line with no motion named may still stretch bonds.", "The remaining notes are on the crystal's structure and ground state.", "r²SCAN can choose the wrong magnetic order, or give one to a crystal that really has none."], "caution": "Some of these results are doubtful; see the notes after them.", "structure": {"cell": {"a": 9.461, "b": 6.992, "c": 7.842, "beta": 116.26}, "sites": [["Ag", "2a", 0, 0, 0], ["Pd", "2c", 0, 0, 0.5], ["Zr", "4i", 0.4931, 0, 0.7638], ["F", "2d", 0, 0.5, 0.5], ["F", "4g", 0, 0.3361, 0], ["F", "4i", 0.2555, 0, 0.6539], ["F", "4i", 0.2767, 0, 0.1078], ["F", "8j", 0.0171, 0.2151, 0.3081]], "relaxed_in": "r²SCAN", "starting_structure": "a measured one from the Crystallography Open Database"}, "values": {"infrared_active_lines": 24, "strongest_line_cm-1": 427, "its_intensity_km_per_mol": 1520, "total_intensity_km_per_mol": 5714, "highest_polar_longitudinal_frequency_cm-1": 671, "lines": [{"frequency_cm-1": -15, "symmetry": "Bg", "relative_intensity": null, "raman_active": true, "kinetic_energy": "F 100%"}, {"frequency_cm-1": 31, "symmetry": "Bu (⊥ b)", "relative_intensity": 2, "raman_active": false, "kinetic_energy": "Ag 55%, F 41%"}, {"frequency_cm-1": 37, "symmetry": "Bu (⊥ b)", "relative_intensity": 0, "raman_active": false, "kinetic_energy": "F 64%, Ag 28%"}, {"frequency_cm-1": 73, "symmetry": "Ag", "relative_intensity": null, "raman_active": true, "kinetic_energy": "F 86%"}, {"frequency_cm-1": 81, "symmetry": "Bg", "relative_intensity": null, "raman_active": true, "kinetic_energy": "F 98%"}, {"frequency_cm-1": 82, "symmetry": "Au (∥ b)", "relative_intensity": 2, "raman_active": false, "kinetic_energy": "F 95%"}, {"frequency_cm-1": 106, "symmetry": "Bu (⊥ b)", "relative_intensity": 0, "raman_active": false, "kinetic_energy": "F 95%"}, {"frequency_cm-1": 110, "symmetry": "Bu (⊥ b)", "relative_intensity": 2, "raman_active": false, "kinetic_energy": "Ag 70%, F 19%"}, {"frequency_cm-1": 112, "symmetry": "Au (∥ b)", "relative_intensity": 3, "raman_active": false, "kinetic_energy": "Ag 53%, F 38%"}, {"frequency_cm-1": 115, "symmetry": "Bg", "relative_intensity": null, "raman_active": true, "kinetic_energy": "F 87%"}, {"frequency_cm-1": 118, "symmetry": "Au (∥ b)", "relative_intensity": 2, "raman_active": false, "kinetic_energy": "F 82%"}, {"frequency_cm-1": 129, "symmetry": "Ag", "relative_intensity": null, "raman_active": true, "kinetic_energy": "F 95%"}, {"frequency_cm-1": 131, "symmetry": "Bu (⊥ b)", "relative_intensity": 11, "raman_active": false, "kinetic_energy": "F 76%, Zr 15%"}, {"frequency_cm-1": 152, "symmetry": "Au (∥ b)", "relative_intensity": 6, "raman_active": false, "kinetic_energy": "F 53%, Pd 31%"}, {"frequency_cm-1": 160, "symmetry": "Ag", "relative_intensity": null, "raman_active": true, "kinetic_energy": "F 85%, Zr 15%"}, {"frequency_cm-1": 167, "symmetry": "Bu (⊥ b)", "relative_intensity": 2, "raman_active": false, "kinetic_energy": "Pd 57%, Zr 25%, F 17%"}, {"frequency_cm-1": 176, "symmetry": "Bg", "relative_intensity": null, "raman_active": true, "kinetic_energy": "F 60%, Zr 40%"}, {"frequency_cm-1": 189, "symmetry": "Bu (⊥ b)", "relative_intensity": 9, "raman_active": false, "kinetic_energy": "Pd 58%, F 39%"}, {"frequency_cm-1": 201, "symmetry": "Ag", "relative_intensity": null, "raman_active": true, "kinetic_energy": "F 57%, Zr 43%"}, {"frequency_cm-1": 203, "symmetry": "Au (∥ b)", "relative_intensity": 0, "raman_active": false, "kinetic_energy": "F 98%"}, {"frequency_cm-1": 217, "symmetry": "Bu (⊥ b)", "relative_intensity": 3, "raman_active": false, "kinetic_energy": "F 91%"}, {"frequency_cm-1": 221, "symmetry": "Bg", "relative_intensity": null, "raman_active": true, "kinetic_energy": "F 96%"}, {"frequency_cm-1": 240, "symmetry": "Bg", "relative_intensity": null, "raman_active": true, "kinetic_energy": "F 78%, Zr 22%"}, {"frequency_cm-1": 246, "symmetry": "Au (∥ b)", "relative_intensity": 0, "raman_active": false, "kinetic_energy": "F 39%, Zr 28%, Pd 24%"}, {"frequency_cm-1": 253, "symmetry": "Bu (⊥ b)", "relative_intensity": 15, "raman_active": false, "kinetic_energy": "F 61%, Zr 22%, Pd 16%"}, {"frequency_cm-1": 254, "symmetry": "Ag", "relative_intensity": null, "raman_active": true, "kinetic_energy": "F 82%, Zr 18%"}, {"frequency_cm-1": 266, "symmetry": "Bu (⊥ b)", "relative_intensity": 14, "raman_active": false, "kinetic_energy": "F 69%, Zr 15%"}, {"frequency_cm-1": 322, "symmetry": "Ag", "relative_intensity": null, "raman_active": true, "kinetic_energy": "Zr 74%, F 26%"}, {"frequency_cm-1": 336, "symmetry": "Au (∥ b)", "relative_intensity": 6, "raman_active": false, "kinetic_energy": "F 95%"}, {"frequency_cm-1": 374, "symmetry": "Bg", "relative_intensity": null, "raman_active": true, "kinetic_energy": "F 93%", "motion": "stretches Zr–F"}, {"frequency_cm-1": 378, "symmetry": "Au (∥ b)", "relative_intensity": 6, "raman_active": false, "kinetic_energy": "F 86%"}, {"frequency_cm-1": 378, "symmetry": "Bu (⊥ b)", "relative_intensity": 42, "raman_active": false, "kinetic_energy": "F 93%", "motion": "stretches Zr–F"}, {"frequency_cm-1": 427, "symmetry": "Au (∥ b)", "relative_intensity": 100, "raman_active": false, "kinetic_energy": "F 80%, Zr 20%", "motion": "stretches Zr–F"}, {"frequency_cm-1": 448, "symmetry": "Bg", "relative_intensity": null, "raman_active": true, "kinetic_energy": "F 88%", "motion": "stretches Zr–F"}, {"frequency_cm-1": 452, "symmetry": "Bu (⊥ b)", "relative_intensity": 13, "raman_active": false, "kinetic_energy": "F 97%", "motion": "stretches Zr–F"}, {"frequency_cm-1": 459, "symmetry": "Ag", "relative_intensity": null, "raman_active": true, "kinetic_energy": "F 96%", "motion": "stretches Zr–F"}, {"frequency_cm-1": 487, "symmetry": "Bu (⊥ b)", "relative_intensity": 57, "raman_active": false, "kinetic_energy": "F 92%", "motion": "stretches Zr–F"}, {"frequency_cm-1": 503, "symmetry": "Ag", "relative_intensity": null, "raman_active": true, "kinetic_energy": "F 93%", "motion": "stretches Zr–F"}, {"frequency_cm-1": 532, "symmetry": "Bu (⊥ b)", "relative_intensity": 74, "raman_active": false, "kinetic_energy": "F 83%, Zr 17%", "motion": "stretches Zr–F"}, {"frequency_cm-1": 568, "symmetry": "Ag", "relative_intensity": null, "raman_active": true, "kinetic_energy": "F 82%, Zr 18%", "motion": "stretches Zr–F"}, {"frequency_cm-1": 601, "symmetry": "Ag", "relative_intensity": null, "raman_active": true, "kinetic_energy": "F 99%", "motion": "stretches Zr–F"}, {"frequency_cm-1": 616, "symmetry": "Bu (⊥ b)", "relative_intensity": 7, "raman_active": false, "kinetic_energy": "F 97%", "motion": "stretches Zr–F"}]}, "ground_state": {"method": "r²SCAN", "program": "dft", "energy_above_hull_meV_per_atom": 22, "magnetic_order": "antiferromagnetic"}, "notes_on_the_results": {"notes": ["The Born charges, as means over directions and each element's atoms, are 1.39 for Ag, 2.53 for Pd, 4.97 for Zr and −1.26 for F.", "The lowest vibration at Γ, at 15i cm⁻¹, is too near zero to tell whether the crystal would distort.", "The remaining notes are on the crystal's structure and ground state.", "Without a U, the gap in r²SCAN of a compound with moments on an open d shell can be several times too narrow."]}, "run_times": {"this_property": ["r²SCAN finite-difference Γ-point phonons with their ground state, 2 runs (30 atoms, spin-polarised): 76 min (60 k-points) and 3.6 h (216 k-points) on 16 vCPUs (AMD EPYC).", "r²SCAN single point with Berry-phase polarisation, 46 runs (30 atoms, 140 k-points, spin-polarised): 5.9 to 11 min each on 16 vCPUs, summing to 5.9 h.", "HSE06 single point (30 atoms, 16 k-points, spin-polarised): 80 s on 16 vCPUs (AMD EPYC).", "HSE06 DFPT permittivity and Born charges with their ground state (30 atoms, 16 k-points, spin-polarised): 27 min on 32 vCPUs (AMD EPYC).", "Together these used 186 vCPU-hours."]}}